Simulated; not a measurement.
{"formula": "ZrBi", "space_group": "Cmcm", "property": "surface energy and work function", "of": {"face": "(0 2 1)", "termination": "Bi, with Zr at 0.33 Å and Zr at 1.76 Å beneath it as cut"}, "method": {"name": "r²SCAN on a slab", "program": "dft", "known_error": "In our r²SCAN tests, work functions were 0.2 eV too low on average and up to 0.7 (37 faces of 16 crystals), and five elements' mean surface energies within 21% of measurement; compounds' are untested."}, "notes": ["The surface stress is rough: in our test on one face of a metal, it went from 0.8 to 1.9 N/m with the mesh and the thickness.", "The cut isn't flat, but goes round some atoms.", "The cut breaks 20.0 Zr–Bi (3.02 to 3.23 Å), 5.0 Bi–Bi (3.38 Å) and 1.7 Zr–Zr (3.51 Å) bonds per nm², for the two new faces together.", "The slab is bare and stoichiometric. A learned potential (PET-OMat) chose its cut and starting positions, from which r²SCAN relaxed it. A reconstruction may have been missed, and no other thickness was tried.", "The values leave out spin–orbit coupling."], "values": {"surface_energy_J_per_m2": 0.96, "work_function_eV": 3.99, "tensile_surface_stress_averaged_over_directions_N_per_m": 0.5, "outer_atoms_move_out_from_slab_middle_A": {"Bi": 0.04}}, "structure": {"cell": {"a": 3.883, "b": 10.844, "c": 14.461}, "sites": [["Zr", "4c", 0, 0.1122, 0.25], ["Zr", "8f", 0, 0.4287, 0.109], ["Bi", "4c", 0, 0.8261, 0.25], ["Bi", "8f", 0, 0.141, 0.0499]], "relaxed_in": "r²SCAN", "starting_structure": "a measured one from the Crystallography Open Database", "slab": {"atoms": 36, "thickness_A": 15.2, "surface_cell": {"a": 3.88, "b": 15.57, "gamma": 82.8}}}, "ground_state": {"method": "r²SCAN", "program": "dft", "energy_above_hull_meV_per_atom": 0, "magnetic_order": "none"}, "run_times": {"this_property": ["The learned potential PET-OMat, first guess at the structure, which DFT may not use (12 atoms): 10 s on 4 vCPUs (AMD EPYC).", "The learned potential PET-OMat, screening and relaxations of candidate slabs, 3 runs (at most 112 atoms): from 25 s (1 face) to 4.0 min (14 faces) on 16 vCPUs, summing to 5.5 min.", "r²SCAN relaxation in a fixed cell, 3 runs (cell with vacuum): from 27 s (12 atoms, 100 k-points, 6 steps) to 73 s (36 atoms, 30 k-points, 5 steps) on 16 vCPUs (AMD EPYC), summing to 2.2 min.", "r²SCAN single point, 6 runs: from 17 s (12 atoms, 196 k-points, cell with vacuum) to 76 s (36 atoms, 56 k-points, cell with vacuum) on 16 vCPUs (AMD EPYC), summing to 4.3 min.", "Together these used 3.2 vCPU-hours.", "These runs were for 3 cuts of its faces together."]}}